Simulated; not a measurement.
{"formula": "NaBaNdSi3O9", "space_group": "P2_12_12_1", "property": "orbital make-up of the electronic states", "method": {"name": "r²SCAN, with Löwdin's projections of the states", "program": "our DFT code", "known_error": "In our tests on 61 crystals, our DFT code and VASP agreed within 0.05 eV on a centre and 1 point on a share nine times in ten, but another choice of orbitals often changes a share by 10 to 60% of itself, and typically moves a centre by 0.1 eV, or by 0.3 for an early metal's d and 0.7 for a metal's p."}, "notes": ["Our DFT code projects the states on free atoms' orbitals, made orthogonal by Löwdin's method, and our own script averages over energy, so counts and shares are approximate.", "A shell's centre is the mean energy of the middle 80% of its filled states, over all its element's atoms, and its marks are the means around their 10% and 90% points. Its count includes its share of the bonds, so a formally empty shell has one too.", "What a shell has below the lowest energy that is counted, as in the 2s bands of N, O and F, is left out, so its count can be short.", "Energies are from the valence-band top, and states are counted down to −12 eV, or −17 for Ba 5p. A shell may have gaps between its marks, so its centre is a mean and needn't be a level. Weight in a distant band can pull a mark far out, and the centre too.", "The shares of the highest filled and the lowest empty state are means over any states that are degenerate with them. Those within 0.3 eV can differ, since a flatter band nearby can outweigh that state.", "The empty d shell of Ba is projected on for the shares, and not for the counts.", "The d shells of Ba and Nd are wide enough to take in part of the neighbours' states, so their weight in the filled states can be too high.", "These states are calculated without spin–orbit coupling, which would split Ba 5p.", "The remaining notes are on the crystal's structure and ground state.", "Nd is calculated as trivalent, with its 4f electrons held in the core, so their moment and levels are left out. Its PAW file is pslibrary's, regenerated with an added f projector that was set by agreement with VASP.", "The gap in r²SCAN is usually too narrow, but the 4f levels that are left out, above all Pr's and Tb's, can really lie inside a wide gap, and make the real one narrower still."], "caution": "Some of these results are doubtful; see the notes after them.", "values": {"filled_shells": {"Ba 5p": {"electrons_per_atom": 5.9, "centre_eV": -9.71, "lower_mark_eV": -9.8, "upper_mark_eV": -8.7}, "Nd 5d": {"electrons_per_atom": 1.2, "centre_eV": -2.41, "lower_mark_eV": -4.4, "upper_mark_eV": -0.8}, "Si 3p": {"electrons_per_atom": 0.9, "centre_eV": -3.89, "lower_mark_eV": -6.4, "upper_mark_eV": -1.5}, "O 2p": {"electrons_per_atom": 5.1, "centre_eV": -2.09, "lower_mark_eV": -5.3, "upper_mark_eV": -0.4}}, "shares_within_0.3_eV_of_the_valence_band_top_percent": {"O 2p": 96, "Ba 5d": 1, "Nd 5d": 1, "Si 3p": 1, "the rest": 3}, "shares_within_0.3_eV_of_the_conduction_band_bottom_percent": {"O 2p": 3, "Nd 5d": 1, "Si 3p": 1, "Ba 5d": 1, "the rest": 94}, "shares_of_the_highest_filled_state_percent": {"O 2p": 97, "Nd 5d": 1, "the rest": 2}, "shares_of_the_lowest_empty_state_percent": {"O 2p": 1, "Nd 5d": 1, "the rest": 97}}, "structure": {"cell": {"a": 5.672, "b": 11.505, "c": 12.647}, "sites": [["Na", "4a", 0.0692, 0.2108, 0.3961], ["Ba", "4a", 0.1043, 0.881, 0.4209], ["Nd", "4a", 0.1186, 0.5265, 0.3594], ["Si", "4a", 0.0967, 0.1544, 0.6415], ["Si", "4a", 0.1027, 0.4146, 0.6227], ["Si", "4a", 0.104, 0.8024, 0.6884], ["O", "4a", 0.0097, 0.5056, 0.5376], ["O", "4a", 0.0277, 0.5594, 0.9317], ["O", "4a", 0.0937, 0.6809, 0.7602], ["O", "4a", 0.096, 0.9053, 0.7811], ["O", "4a", 0.1055, 0.2798, 0.5729], ["O", "4a", 0.1234, 0.3098, 0.8867], ["O", "4a", 0.1411, 0.8704, 0.1836], ["O", "4a", 0.1442, 0.5584, 0.1738], ["O", "4a", 0.1534, 0.1849, 0.1252]], "relaxed_in": "r²SCAN", "starting_structure": "a calculated one from the Materials Project"}, "ground_state": {"method": "r²SCAN", "program": "our DFT code", "energy_above_hull_meV_per_atom": 0, "magnetic_order_without_4f_moments": "none"}, "notes_on_the_results": {"notes": ["The highest energy at which Ba 5p holds most of the states is −9.58 eV, and the next band begins 2.40 eV above that.", "The rest of the states lies in shells that aren't named, such as most elements' outer s, or in no orbital, as between the atoms. At the conduction-band bottom it is so large that the named shells are a poor description. Most metals' empty p shells aren't projected on, so their neighbours' counts and shares take in part of that weight."]}, "run_times": {"this_property": ["Our DFT code, r²SCAN single point with density of states, 2 runs (60 atoms, 45 k-points, 250-point k-mesh for the density of states): 5.0 to 5.7 min each on 16 vCPUs (AMD EPYC).", "Of these, the runs added for the analysis of the shells (methods run: r²SCAN) used 81 vCPU-minutes.", "Of these, the runs added for the analysis of the band edges (methods run: r²SCAN) used 91 vCPU-minutes.", "A calculation may also rest on runs that weren't added for it."]}}